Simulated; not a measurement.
{"formula": "MgHg2F6", "space_group": "P4_2/mnm", "property": "band gap", "method": {"name": "HSE06, without phonons or spin–orbit coupling, but for the values that name the coupling", "program": "dft", "known_error": "In our tests on 150 semiconductors to which it gave 1 to 4 eV, HSE06 missed the measured gap by 0.3 eV on average, and was up to about 1 eV too narrow in ionic ones."}, "notes": ["HSE06's band edges were sought on its k-mesh, at points where the ground state's bands lie at or near their edges, and where its own levels pointed to a narrower gap. So a place that symmetry doesn't fix is usually taken from those bands, and is only rough.", "The change that spin–orbit coupling makes to the gap is from HSE06 made self-consistent with it.", "In our tests on 16 gaps under 4 eV, HSE06 with the coupling was 0.2 eV narrower than measured on average, and it can be 1 eV narrower in an ionic crystal.", "Coordinates of k are in the reciprocal axes of the conventional cell."], "structure": {"cell": {"a": 5.026, "c": 10.361}, "sites": [["Mg", "2a", 0, 0, 0], ["Hg", "4e", 0, 0, 0.3343], ["F", "4f", 0.28, 0.28, 0], ["F", "8j", 0.3165, 0.3165, 0.3531]], "relaxed_in": "r²SCAN", "starting_structure": "a calculated one from the Alexandria database"}, "values": {"band_gap_eV": 3.58, "gap_type": "indirect", "valence_top_at": "near k = (0.33, 0.17, 0)", "conduction_bottom_at": "Γ", "least_direct_gap_eV": 3.87, "least_direct_gap_at": "Γ", "band_gap_with_spin_orbit_eV": 3.48, "least_direct_gap_with_spin_orbit_eV": 3.67}, "ground_state": {"method": "r²SCAN", "program": "dft", "energy_above_hull_meV_per_atom": 53, "band_gap_eV": 2.24, "band_gap_with_spin_orbit_eV": 2.13, "magnetic_order": "none"}, "run_times": {"this_property": ["HSE06 single point with band energies, 2 runs (18 atoms): 20 s (16 k-points, bands at 2 k-points) and 43 s (75 k-points, bands at 6 k-points) on 16 vCPUs (Intel Xeon).", "HSE06+SOC single point with band energies (18 atoms, 16 k-points, bands at 2 k-points): 64 s on 32 vCPUs (Intel Xeon).", "Together these used 51 vCPU-minutes."]}}